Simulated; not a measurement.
{"property": "the formation energy and dipole of a step, from a vicinal face", "crystal": "NiAl, in the B2 structure", "terrace": "(110)", "step": "the step along [1-11]", "vicinal_face": "(4 3 -1)", "PBEsol_sizes_ang": {"terraces' width": 8.18, "step's period": 4.96, "step's height": 2.02}, "series": ["The step along [1-11] on NiAl(110), by the terraces' width", "The step along [1-11] between (110) terraces, on the (4 3 -1) faces of B2 crystals, by the crystal"], "method": "Plane-wave PAW DFT in VASP 6.6.1, in r²SCAN+rVV10, PBEsol, RPBE and LDA, with the datasets Al and Ni (made for PBE), a cutoff of 400 eV and 0.3 eV of first-order Methfessel–Paxton smearing, from which the energies are extrapolated to none. In rVV10, b is 11.95. PBEsol relaxed the atoms, keeping their symmetry, until no force passed 0.009 eV/Å, with rough real-space projectors and 18 k-points in the whole zone. Each method's energy is a single point on that structure, stretched to the method's own bulk lattice, on 92 k-points in PBEsol and as dense a mesh in the others. Each slab's energy includes a small correction for the truncation of its Ewald sum. The runs have no spin. There is no spin–orbit, zero-point or thermal term. No reconstruction was tried, though some real faces and edges have one.", "definitions": "A vicinal face is a regular staircase of terraces and steps, each one layer high. The step's energy is the face's energy less that of its terraces, for each period or length of step, so it includes the steps' interaction at this spacing. The terraces' part is read from a straight line through the energies of relaxed flat slabs of 4 to 13 layers, whose single points have 924 k-points, at as many Ni atoms for the area projected on the terrace. That fit, and the mean that gives the terrace's work function, weight the thicker slabs more. No edge with partly filled rows or swapped atoms was tried. The dipole is the fall in the work function from the flat terrace's, times the face's area for each period of step and the vacuum's permittivity, and is positive with its positive end outward. Each slab was cut from the bulk crystal with a centre of inversion, so that its two faces are alike, and no atom is held. Lengths are in Å, and atoms are listed from the outermost in. Neighbours are those within 2.98 Å as cut. An atom's move and the mean change in its distances to them are from the slab as cut. Its d centre is the mean energy of its filled d states, relative to the Fermi level.", "known_errors": "This method missed our check against 13 measured step energies, some of which are free energies at high temperature. r²SCAN+rVV10's median error was 17% (PBEsol 11%, LDA 14%, RPBE 41%), within our mark of 20%, but only 61% of clearly different pairs came in the right order, where we asked for 80%. Its eight values on Cu, Ag, Pt and Pb were all within 20%, and two on TiN(100) within 31%. On Nb(110) it was five times the measured value, whose surface probably held oxygen. Its dipoles were 28% under the measured one on Cu(111), and 76% under on Pt(111). In PBEsol tests, steps' energies on Cu(111), Cu(100), Ru(0001), Mo(110) and Ir(111) stayed within ±1.5% in slabs 16 to 24 Å thick. Al's were up to 17% higher at 18 Å than at 24 Å with a denser k-mesh and wider smearing, and their dipoles were up to 3.5 times as large, or of the other sign. From 24 to 36 Å, four of Al's then stayed within ±3%, though their dipoles still moved by 10 to 28%. One on Ir(110) varied by ±9% from 18 to 30 Å, one on Pb(100) by ±10% from 18 to 24 Å, and one on Pb(111) by ±13% from 18 to 36 Å. On wide terraces of Cu and Ag, a k-mesh 1.7 times as dense each way moved them by 1 to 3%. Relaxing in each method moved those on Cu, Ru, Mo and TiN(100) by at most 0.5%. None of 13 steps found a lower structure when shaken in a cell twice as long.", "step_energy_meV_per_period": {"r²SCAN+rVV10": 747, "PBEsol": 696, "RPBE": 589, "LDA": 709}, "step_energy_meV_per_ang": {"r²SCAN+rVV10": 150.9, "PBEsol": 140.3, "RPBE": 116.7, "LDA": 144.3}, "agreement": "The methods agree on its sign, and their range is 23% of their mean.", "changes_in_PBEsol's_energy_per_period_in_numerical_checks": {"a slab about 13 Å thick in place of 18": "+12 meV (2%)", "a k-mesh about 1.25 times as coarse each way": "+1 meV (0%)", "the two flat slabs of the nearest thicknesses in place of the line through all": "-2 meV (0%)"}, "trial_with_spin": "In r²SCAN+rVV10, on the relaxation's k-mesh and begun with 1 μB on each transition-metal atom, the thinner slab kept no moment over 0.05 μB.", "vicinal_face's_surface_energy_J_per_m2": {"r²SCAN+rVV10": 2.242, "PBEsol": 2.027, "RPBE": 1.616, "LDA": 2.11}, "vicinal_face's_work_function_eV": {"r²SCAN+rVV10": 4.74, "PBEsol": 4.67, "RPBE": 4.49, "LDA": 4.83}, "step_dipole_debye_per_period": {"r²SCAN+rVV10": 0.187, "PBEsol": 0.174, "RPBE": 0.158, "LDA": 0.167}, "change_in_PBEsol's_dipole_on_the_thinner_slab": "+0.014 debye (8%)", "in_PBEsol": {"missing_neighbours_per_period_beyond_the_terraces'": 4.0, "fall_in_the_step's_energy_by_relaxation_meV_per_period": 161, "slab": {"face": "(4 3 -1)", "atoms": {"Ni": 31, "Al": 31}, "thickness_in_the_terrace's_layers": 8.9, "cell_ang": [[4.959, 0.0, 0.0], [1.653, 8.428, 0.0], [0.0, 0.0, 28.8]], "upper_face's_atoms_that_lack_neighbours": ["Al at 0.84 0.26 22.75; 8 neighbours; moved by +0.02 -0.07 -0.07; bonds -0.8%", "Ni at 3.38 0.18 22.60; 8 neighbours; moved by +0.07 -0.14 -0.23; bonds -3.6%; d centre -1.80 eV", "Al at 4.13 6.44 22.34; 10 neighbours; moved by +0.00 -0.04 +0.08; bonds +0.6%", "Ni at 1.65 6.48 22.12; 10 neighbours; moved by +0.00 -0.01 -0.14; bonds -2.1%; d centre -1.98 eV", "Al at 0.80 4.22 21.80; 10 neighbours; moved by -0.03 +0.00 +0.10; bonds +0.6%", "Ni at 3.27 4.30 21.60; 10 neighbours; moved by -0.04 +0.09 -0.10; bonds -1.9%; d centre -2.00 eV", "Al at 2.47 1.99 21.31; 12 neighbours; moved by -0.01 +0.05 +0.17; bonds +1.1%", "Ni at 4.92 1.98 21.18; 12 neighbours; moved by -0.04 +0.04 +0.04; bonds +0.1%; d centre -2.13 eV"]}}, "terrace's_surface_energy_J_per_m2": {"r²SCAN+rVV10": 2.014, "PBEsol": 1.813, "RPBE": 1.44, "LDA": 1.889}, "terrace's_work_function_eV": {"r²SCAN+rVV10": 4.91, "PBEsol": 4.83, "RPBE": 4.63, "LDA": 4.99}, "bulk_lattices_ang": {"r²SCAN+rVV10": {"a": 2.857}, "PBEsol": {"a": 2.863}, "RPBE": {"a": 2.916}, "LDA": {"a": 2.837}}, "run_times": ["r²SCAN+rVV10 fit of a bulk lattice, in VASP (2 atoms): 167 s on 16 vCPUs (AMD EPYC).", "PBEsol fit of a bulk lattice, in VASP (2 atoms): 41 s on 16 vCPUs (AMD EPYC).", "RPBE fit of a bulk lattice, in VASP (2 atoms): 41 s on 16 vCPUs (AMD EPYC).", "LDA fit of a bulk lattice, in VASP (2 atoms): 44 s on 16 vCPUs (AMD EPYC).", "PBEsol relaxation of a slab, in VASP, 2 runs (44 to 62 atoms): 470 to 1,040 s each on 32 vCPUs (AMD EPYC, Intel Xeon).", "r²SCAN+rVV10 single point of a slab, in VASP, 2 runs (44 to 62 atoms): 511 to 4,813 s each on 32 vCPUs (AMD EPYC).", "PBEsol relaxation of a slab, in VASP, 10 runs (8 to 26 atoms): 165 to 1,260 s each on 16 vCPUs (AMD EPYC, Intel Xeon).", "r²SCAN+rVV10 single point of a slab, in VASP, 11 runs (8 to 26 atoms): 833 to 7,046 s each on 16 vCPUs (AMD EPYC, Intel Xeon).", "PBEsol single point of a slab, in VASP, 3 runs (44 to 62 atoms): 1,210 to 3,095 s each on 32 vCPUs (AMD EPYC, Intel Xeon).", "PBEsol single point of a slab, in VASP, 10 runs (8 to 26 atoms): 164 to 2,080 s each on 16 vCPUs (AMD EPYC).", "RPBE single point of a slab, in VASP (62 atoms): 2,159 s on 32 vCPUs (AMD EPYC).", "RPBE single point of a slab, in VASP, 10 runs (8 to 26 atoms): 208 to 2,611 s each on 16 vCPUs (AMD EPYC).", "LDA single point of a slab, in VASP (62 atoms): 2,175 s on 32 vCPUs (AMD EPYC).", "LDA single point of a slab, in VASP, 10 runs (8 to 26 atoms): 182 to 2,411 s each on 16 vCPUs (AMD EPYC, Intel Xeon)."]}